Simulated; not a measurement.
{"title": "The binding of F–P pairs in Cu", "host": {"structure": "face-centred cubic", "space_group": "Fm-3m (225)", "sites_in_the_supercell": 108, "its_shortest_side_Å": 10.7}, "method": "Plane-wave PAW DFT in VASP 6.6.1, at 0 K and with no zero-point energy, in one periodic supercell of the ideal crystal. The learned potential PET-MAD proposed starts, and r²SCAN relaxed them. PBEsol and RPBE are single points on those structures, scaled to each one's own volume, and might themselves prefer others. All three share r²SCAN's corrections for a denser k-mesh and for elastic images. Relaxations were at a fixed lattice, at 420 eV on a 2×2×2 shifted mesh. The pairs' began shaken, and any symmetry that they nearly ended with was then made exact. The guests' values are from final single points at 500 eV, on a 4×4×4 shifted mesh, with Gaussian smearing of 0.2 eV extrapolated to none. The denser mesh is 6×6×6 shifted, with r²SCAN's density held, so VASP warns of its stress and forces, which aren't used. The potential relaxed 27 placings of the pair, and r²SCAN 3 of those: the nearest few, and the potential's lowest. So a lower form, or a bound one further apart, can have been missed. Sites are compared without the correction for images, with a replaced atom going to the bulk. No run with a guest had spin.", "definitions": "A binding energy is the total energy of the two lone guests' cells, less that of the pair's cell and the perfect one, so it's positive where they attract. It's corrected for each cell's elastic energy with its periodic images, by point dipoles in an anisotropic continuum, from r²SCAN's stresses and stiffness in all three methods. Each guest is on the site that r²SCAN found lowest for it alone, of those listed as tried, and may shift in a pair. Only the lowest place of each sort is given, and another, such as a second kind of void, can lie within 0.03 eV. The host lacks only the atoms that the guests replace. No further vacancy, antisite or third guest takes part, and nothing precipitates, though any of those may lie far lower. Spins are collinear, with no spin–orbit coupling. A relaxation volume is that by which the free crystal would swell, and a moment is that in the atom's own sphere. A guest's neighbours are the host's atoms up to 0.35 Å beyond its nearest. A lone guest's offset of under 0.1 Å from its site may only be left from a shaken start.", "lab_check": "Pairs of two substitutional guests narrowly missed one of our marks against measurements. For five first-neighbour pairs of In in Cu and Ag, measured by perturbed angular correlation (tabulated by Baumvol et al., Phys. Rev. B 22, 5115), r²SCAN's mean error is 0.032 eV, or 29% of their mean binding, where the mark was 30%. But its mean error in their differences is 78% of the mean difference, where the mark was 70%. The sign is right in those five, and in five of six others of In in Ag (measured by Sternik and Królas). The sixth, In–Mn, attracts in the lab, while r²SCAN finds next to no binding. No other host, and no non-metal guest, was checked.", "known_errors": "The cell's size is probably the largest error. Going from 108 to 256 atoms moved r²SCAN's binding energy of the closest pair by 0.004 eV (2%) for Al–Al in Cu and 0.005 (10%) for Cu–Cu in Al, but by 0.08 (48%) for Ti–O in Al, whose greatest fell by 0.06 (60%). So one of under about 0.1 eV may be the cell's, even where the methods agree. Relaxing at the coarser settings can leave 0.02 eV, which is 20% of a weak binding of 0.1 eV. In five cases, denser meshes moved r²SCAN's by up to 0.024 eV (at most 14% of a case's largest), and the other two methods', with the shared correction, by up to 0.04 (at most 42%). In two, a higher cutoff with harder datasets moved them by up to 0.008 eV (5%). Those tests moved a lone guest's relaxation volume by up to 1.3 Å³ (20%). A harder search with the same potential, from another seed, found no lower pair in 6 of 6 cases. All these tests were in Al or Cu, but for one of the self-consistent mesh in Mo. Halving the smearing moves a binding energy by 0.005 eV on average (5% of a weak one), and by up to 0.025. No second code has repeated these values.", "host's_volume_per_atom_Å³": {"r²SCAN": 11.39, "PBEsol": 11.31, "RPBE": 12.41}, "lone_guests_in_r²SCAN": {"F": {"site": "in place of Cu", "other_sites_tried_eV_above_it": {"between the sites": 0.93}, "neighbours_Å": "1 Cu at 2.26, 2 Cu at 2.35, 1 Cu at 2.45, 2 Cu at 2.49", "off_its_site_Å": 0.36, "Bader_charge": -0.75, "relaxation_volume_Å³": 0.9, "principal_elastic_dipoles_eV": [0.8, 0.9, 1.0]}, "P": {"site": "in place of Cu", "other_sites_tried_eV_above_it": {"between the sites": 2.35}, "neighbours_Å": "12 Cu at 2.53", "off_its_site_Å": 0.0, "Bader_charge": -0.57, "relaxation_volume_Å³": 1.1, "principal_elastic_dipoles_eV": [1.2, 1.2, 1.2]}}, "pairs": [{"distance_Å": 3.05, "binding_energy_eV": {"r²SCAN": 0.313, "PBEsol": 0.269, "RPBE": 0.248}, "of_which_the_corrections_eV": {"for_images": 0.001, "to_the_densest_mesh": -0.005}, "r²SCAN": {"their_sites'_distance_Å": 2.53, "shared_neighbours": 0, "change_in_relaxation_volume_Å³": -0.1, "host's_largest_move_Å": 0.09, "F": {"neighbours_Å": "1 Cu at 2.15, 2 Cu at 2.34, 2 Cu at 2.42", "off_its_site_Å": 0.48, "Bader_charge": -0.75}, "P": {"neighbours_Å": "1 Cu at 2.44, 3 Cu at 2.51, 2 Cu at 2.52, 3 Cu at 2.53, 2 Cu at 2.54", "off_its_site_Å": 0.06, "Bader_charge": -0.56}}}, {"distance_Å": 3.22, "binding_energy_eV": {"r²SCAN": 0.191, "PBEsol": 0.166, "RPBE": 0.153}, "of_which_the_corrections_eV": {"for_images": 0.001, "to_the_densest_mesh": -0.01}, "r²SCAN": {"their_sites'_distance_Å": 3.57, "shared_neighbours": 4, "change_in_relaxation_volume_Å³": -0.3, "host's_largest_move_Å": 0.06, "F": {"neighbours_Å": "1 Cu at 2.25, 2 Cu at 2.34, 1 Cu at 2.42, 2 Cu at 2.51", "off_its_site_Å": 0.38, "Bader_charge": -0.76}, "P": {"neighbours_Å": "4 Cu at 2.52, 4 Cu at 2.53, 1 Cu at 2.54, 3 Cu at 2.55", "off_its_site_Å": 0.01, "Bader_charge": -0.6}}}, {"distance_Å": 3.93, "binding_energy_eV": {"r²SCAN": -0.01, "PBEsol": -0.013, "RPBE": -0.004}, "of_which_the_corrections_eV": {"for_images": 0.001, "to_the_densest_mesh": -0.013}, "r²SCAN": {"their_sites'_distance_Å": 4.37, "shared_neighbours": 2, "change_in_relaxation_volume_Å³": 0.3, "host's_largest_move_Å": 0.08, "F": {"neighbours_Å": "1 Cu at 2.22, 2 Cu at 2.23", "off_its_site_Å": 0.47, "Bader_charge": -0.75}, "P": {"neighbours_Å": "2 Cu at 2.51, 3 Cu at 2.52, 3 Cu at 2.53, 4 Cu at 2.54", "off_its_site_Å": 0.01, "Bader_charge": -0.57}}}], "greatest_binding_energy_of_these_eV": {"r²SCAN": 0.313, "PBEsol": 0.269, "RPBE": 0.248}, "the_methods'_agreement": {"the_closest_form": "attracts in r²SCAN, PBEsol and RPBE", "each_method's_lowest_form": "attracts in r²SCAN, PBEsol and RPBE", "methods_that_prefer_another_form_than_r²SCAN's_by_over_0.02_eV": "none"}, "pairing_constant": {"about": "The number of pairs over the product of the lone guests' numbers, all three counted per host atom, in a dilute solution at equilibrium. It's summed over the listed forms that bind, each by its number of orientations, and has no vibrational or magnetic entropy, so it's good only to an order of magnitude at best. It's less sure where a lone guest rattles on its site, as F does in Cu, whose 24 orientations could as well count as one. The guests may not move fast enough to reach it.", "log10_at_100_°C": {"r²SCAN": 3.9, "PBEsol": 3.4, "RPBE": 3.1}, "log10_at_400_°C": {"r²SCAN": 2.1, "PBEsol": 1.8, "RPBE": 1.7}}, "atoms_near_r²SCAN's_lowest_pair_Å": "F 0.00 0.00 0.00; P 2.22 -2.10 0.00; Cu -1.46 1.58 0.00; Cu -1.43 -0.29 1.83; Cu -1.43 -0.29 -1.83; Cu 0.40 1.54 1.82; Cu 0.40 1.54 -1.82; Cu 3.94 -3.83 0.00; Cu 3.97 -2.06 1.80; Cu 3.97 -2.06 -1.80; Cu 3.95 -0.28 0.00; Cu 2.18 -3.86 1.80; Cu 2.18 -3.86 -1.80; Cu 0.40 -3.85 0.00; Cu 2.18 -0.29 1.77; Cu 2.18 -0.29 -1.77; Cu 0.41 -2.07 1.77; Cu 0.41 -2.07 -1.77; Cu -1.44 -2.10 0.00; Cu 2.20 1.56 0.00; Cu -3.20 -0.27 0.00; Cu 0.38 3.31 0.00", "doubts": ["Each guest replaces an atom of its own. The two weren't tried in place of a single atom, which may be lower."], "run_times": ["a reference's energy against its size, by r²SCAN in VASP (1 atoms): 138 s on 32 vCPUs (AMD EPYC).", "a reference's energy against its size, by PBEsol in VASP (1 atoms): 50 s on 32 vCPUs (AMD EPYC).", "a reference's energy against its size, by RPBE in VASP (1 atoms): 55 s on 32 vCPUs (AMD EPYC).", "a relaxation by r²SCAN at the quick settings, in VASP, 16 runs (108 to 109 atoms): 539 to 6,749 s each on 32 vCPUs (AMD EPYC, Intel Xeon).", "the strained host, for its stiffness, by r²SCAN in VASP, 6 runs (1 atoms): 391 to 592 s each on 32 vCPUs (AMD EPYC).", "tests of the perfect cell for a distortion and a moment, by r²SCAN in VASP (108 atoms): 4,659 s on 32 vCPUs (AMD EPYC).", "a single point by r²SCAN at the final settings, and on a denser mesh with its density held, in VASP, 11 runs (108 to 109 atoms): 1,331 to 11,172 s each on 32 vCPUs (AMD EPYC, Intel Xeon).", "a search with the learned potential PET-MAD, 8 runs: 32 to 179 s each on 8 vCPUs (AMD EPYC, Intel Xeon).", "a single point by PBEsol at the final settings, in VASP, 6 runs (108 atoms): 366 to 2,395 s each on 32 vCPUs (AMD EPYC, Intel Xeon).", "a single point by RPBE at the final settings, in VASP, 6 runs (108 atoms): 449 to 3,276 s each on 32 vCPUs (AMD EPYC)."]}